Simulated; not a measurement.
{"formula": "PtS", "space_group": "P4_2/mmc", "property": "relaxed structure and ground state", "method": {"name": "OFR2", "program": "VASP 6.6.1", "in_general": "The crystal is relaxed with density functional theory in VASP, a plane-wave PAW code, using OFR2, a meta-GGA functional that takes the density's Laplacian in place of the orbitals' kinetic energy, with spin. DFT starts from a learned potential's guess (PET-MAD or PET-OMat) where that lies near the starting structure, and from the starting structure too where the guess goes far. A few collinear magnetic orders are tried wherever a moment survives, and the relaxation keeps the starting symmetry unless such an order lowers it. All this is at 0 K, for perfectly ordered crystals, without zero-point energy, spin–orbit coupling, a Hubbard U or long-range dispersion forces. VASP gives the energies, forces and stresses, and our own optimiser moves the atoms and the cell, with the stress corrected for the finite cutoff. In our tests 14 of 17 magnets with up to four atoms gave a result, for 4 to 38 core-hours each, and most larger ones hadn't after three hours on 16 CPUs. Its stress missed its energy's slope by enough to move the volumes of elemental H, Mn and Fe by 4 to 5%, and its forces on Zr were noisy by up to 0.08 eV/Å. Two elements that it doesn't take here converged in it to energies that seem too low by over 0.1 eV per atom, and a compound could do the same.", "caveats": ["In our tests this functional took one or more elements, which it isn't run on, to energies that seem too low by over 0.1 eV per atom. A compound could do the same."]}, "values": {"volume_Å3_per_atom": 18.5, "density_g_per_cm3": 10.2, "formation_energy_eV_per_atom": -0.464, "band_gap_eV": 0.56, "least_direct_gap_eV": 0.56, "magnetic_order": "none"}, "structure": {"cell": {"a": 3.483, "c": 6.099}, "sites": [["Pt", "2c", 0, 0.5, 0], ["S", "2e", 0, 0, 0.25]], "relaxed_in": "OFR2", "starting_structure": "a measured one from the Crystallography Open Database", "before_relaxation": {"space_group": "P4_2/mmc", "cell": {"a": 3.47, "c": 6.1}, "sites": [["Pt", "2c", 0, 0.5, 0], ["S", "2e", 0, 0, 0.25]]}}, "measured": ["Measured at an unlisted temperature: a = 3.470 Å and c = 6.100 Å (Bannister, Mineralogical Magazine and Journal of the Mineralogical Society, 1932; COD 1011334). Cells that old were often given in kX units, and so may be 0.2% too short. The relaxed volume is 0.7% larger."], "notes_on_the_results": {"notes": ["Relaxed PtS: space group P4_2/mmc, 4 atoms in the primitive cell, 18.50 Å³ per atom, 10.20 g/cm³", "Neighbours: Pt has 4 S at 2.31 Å [PtS₄ square, angles 82 to 98°]. S has 4 Pt at 2.31 Å. The shortest Pt–Pt distance is 3.48 Å.", "Formation energy: −0.464 eV per atom, from fcc Pt (space group Fm-3m) and orthorhombic S₈ (space group Fddd).", "Magnetism: no moments survive from a start with parallel spins.", "Band gap (OFR2): 0.56 eV, direct, at M."]}, "run_times": {"this_calculation": ["VASP, OFR2 single point, 3 runs (4 atoms): from 40 s (64 k-points, spin-polarised, light settings) to 75 s (294 k-points) on 4 vCPUs (AMD EPYC), summing to 3.1 min.", "The learned potential PET-OMat, finite-difference Hessian to precondition DFT's relaxation (4 atoms): 10 s on 4 vCPUs (AMD EPYC).", "VASP, OFR2 relaxation (4 atoms, 128 k-points, 3 steps): 1.9 min on 4 vCPUs (AMD EPYC).", "VASP, OFR2 single point with band energies (4 atoms, 294 k-points, bands at 184 k-points): 3.4 min on 4 vCPUs (AMD EPYC).", "Together these used 34 vCPU-minutes."]}}